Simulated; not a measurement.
{"formula": "Ti6PtBi2", "space_group": "P-62m", "property": "magnetic moments under pressure", "method": {"name": "r²SCAN, from cells of slightly less and more volume with the shape and atoms relaxed, at 0 K", "program": "dft", "known_error": "In our tests of r²SCAN on three strongly magnetic metals, the net moment's fall with pressure was within 12% of the measured one in two of them, but three times too small in YFe₂, and in 29 crystals whose d ln m/d ln V was 1 or more, another meta-GGA found no magnetic order in half, and typically differed by a factor of two in the rest."}, "notes": ["The values leave out spin–orbit coupling."], "caution": "The crystal's structure or ground state is in some doubt; see the notes after the results.", "structure": {"cell": {"a": 7.445, "c": 3.576}, "sites": [["Ti", "3f", 0.3897, 0, 0], ["Ti", "3g", 0.7551, 0, 0.5], ["Pt", "1a", 0, 0, 0], ["Bi", "2d", "1/3", "2/3", 0.5]], "relaxed_in": "r²SCAN", "starting_structure": "a calculated one from the Open Quantum Materials Database"}, "values": {"log_moment_slope_with_log_volume": 7.18, "hydrostatic_bulk_modulus_GPa": 102}, "ground_state": {"method": "r²SCAN", "program": "dft", "energy_above_hull_meV_per_atom": 73, "magnetic_order": "antiferromagnetic"}, "notes_on_the_results": {"notes": ["With 2% less and more volume (steps of 0.02 in ln V), and the shape and atoms relaxed, in the same magnetic order, the pressure changes by +2.17 and −1.93 GPa, which is a bulk modulus of 102 GPa. Each 1% of volume changes a by 0.22% and c by 0.56%.", "The integral of the spin density's size, which is 0.33 μB per atom, changes by −14.23% when squeezed and by +14.48% when stretched, so d ln m/d ln V is 7.18.", "The remaining notes are on the crystal's structure and ground state.", "Only some starts reach its moments, and DFT often gives such a metal moments that the real one lacks, so this one's may not be real.", "In its magnetic order, a distortion strains the crystal by up to 0.6% and shifts atoms by up to 0.01 Å, which is averaged out in the structure that is given."]}, "run_times": {"this_property": ["r²SCAN relaxation in a fixed cell, 6 runs (18 atoms, 245 k-points, spin-polarised): from 1.9 min (2 steps) to 5.0 min (5 steps) on 16 vCPUs (Intel Xeon), summing to 23 min."]}}